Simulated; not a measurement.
{"formula": "BaCa2ZnS4", "space_group": "Cmcm", "property": "lattice thermal conductivity", "of": {"temperature_K": 300}, "method": {"name": "harmonic phonons by finite displacements in r²SCAN", "program": "Our DFT code for the forces and phonopy 4.13 for the interpolation, with our own scripts for the force constants and sums", "known_error": "In our tests of r²SCAN, 11 of 136 crystals with a measured structure had an imaginary mode, and in 7 crystals whose lowest mode was at 20i to 73i cm⁻¹, VASP's lay within 9 cm⁻¹ of it."}, "notes": ["The remaining notes are on the crystal's structure and ground state.", "The gap in r²SCAN is typically 20 to 30% too narrow, by our tests."], "caution": "Some of these results are doubtful; see the notes after them.", "structure": {"cell": {"a": 4.047, "b": 13.739, "c": 13.954}, "sites": [["Ba", "4c", 0, 0.1118, 0.25], ["Ca", "8f", 0, 0.3702, 0.0508], ["Zn", "4c", 0, 0.8383, 0.25], ["S", "4a", 0, 0, 0], ["S", "4c", 0, 0.4323, 0.25], ["S", "8f", 0, 0.2634, 0.6191]], "relaxed_in": "r²SCAN", "starting_structure": "a calculated one from the Alexandria database"}, "values": {"conductivity_W_per_m_K": null}, "ground_state": {"method": "r²SCAN", "program": "our DFT code", "energy_above_hull_meV_per_atom": 27, "magnetic_order": "none"}, "notes_on_the_results": {"notes": ["No conductivity was calculated, since the Boltzmann equation needs every phonon to be real.", "There are imaginary modes at 3 of the 6 wavevectors that were calculated. The lowest calculated mode is 35i cm⁻¹ at Γ. It has 51% of its kinetic energy on S, 35% on Ba and 10% on Ca. S moves furthest. So the crystal would distort at 0 K, unless zero-point motion prevents it. Heat can make such a structure stable, which harmonic phonons can't show."]}, "run_times": {"this_property": ["Our DFT code, r²SCAN single point, 71 runs: from 10 s (16 atoms, 64 k-points) to 31 s (32 atoms, 32 k-points) on 16 vCPUs (AMD EPYC), summing to 23 min.", "Our DFT code, r²SCAN DFPT permittivity and Born charges with their ground state (16 atoms, 48 k-points, further k-points of its own for the field's response): 26 s on 16 vCPUs (AMD EPYC).", "phonopy, phonon spectrum and thermal properties from given force constants (16 atoms): 3 s on 4 vCPUs (AMD EPYC).", "phonopy, phonon density of states from given force constants (16 atoms): 2 s on 4 vCPUs (AMD EPYC).", "Together these used 6.3 vCPU-hours."]}}